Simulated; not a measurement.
{"formula": "C14H28Co3N6O20P4", "space_group": "P-1", "property": "relaxed structure and formation energy", "method": {"name": "r²SCAN+rVV10", "program": "dft", "known_error": "On molecular and organic crystals with hydrogen in our tests, none with a Hubbard U, it put 14 formation energies 0.1 eV per atom below their measured enthalpies, and made volumes 5% too small, on average. Its competing phases and elements may have used any of our builds. Put on one zero, their energies agreed within 0.13 meV per atom in nine of ten, but about one magnetic run in fifty ended in another state."}, "notes": ["The hull is built from a list of measured and predicted phases of these elements, in the same method. Most of those were relaxed by a learned potential and then loosely by DFT, which in a few left the potential's cell as it was.", "In our tests the cohesive energies of 22 transition metals missed by 0.4 eV per atom on average, and a compound carries its elements' errors in proportion.", "The formation energy leaves out zero-point energy, which matters with so much hydrogen, and in our tests those of compounds rich in N–H bonds lay 0.06 to 0.19 eV per atom below their measured enthalpies.", "An organic compound can lie far above the hull and still keep, since its bonds change only over high barriers.", "The groups are judged by their atoms' distances, and leave out bonds to metals.", "A label such as N1 counts that element's sites, in the structure's order.", "Our list of phases has no other structure of this formula, so none was compared.", "Its gap is called direct or indirect in the zone of the magnetic cell, which is twice as large as the crystal's primitive cell and folds its bands.", "Without a U, the gap in r²SCAN+rVV10 of a compound with moments on an open d shell can be several times too narrow.", "r²SCAN+rVV10 can choose the wrong magnetic order, or give one to a crystal that really has none."], "values": {"formation_energy_eV_per_atom": -0.828, "energy_above_hull_meV_per_atom": 176, "cohesive_energy_eV_per_atom": 4.67, "band_gap_eV": 1.45, "gap_is_direct": true, "least_direct_gap_eV": 1.45, "density_g_per_cm3": 2.21, "volume_Å3_per_atom": 9.02, "magnetic_order": "antiferromagnetic", "kind_of_order_is_decided_in_this_method": true, "net_moment_μB_per_formula_unit": 0.0, "covalent_groups_of_non_metals_per_formula_unit": {"C5H7N2O7P2": 2, "C2H10N2": 1, "H2O": 2, "C2O4": 1}, "dimensions_of_bonding": 2, "is_polar": false, "nearest_neighbours_Å": {"H–O": 0.98, "N–H": 1.03, "H–C": 1.07, "C–O": 1.26, "N–C": 1.33, "P–O": 1.5, "Co–O": 2.0}, "neighbours": {"N1": "1 H at 1.05 Å and 2 C at 1.33 and 1.37 Å (C–N–C 110°)", "N2": "3 C (1 at 1.33, 1 at 1.38 and 1 at 1.45 Å)", "N3": "3 H (1 at 1.03, 1 at 1.04 and 1 at 1.06 Å) and 1 C at 1.48 Å", "H1, H2, H4, H5, H8, H10 and H12": "1 C at 1.07 to 1.09 Å", "H3 and H9": "1 N at 1.05 to 1.06 Å, facing 1 O at 1.62 to 1.74 Å (N–H···O 163 to 172°)", "H6 and H13": "1 N at 1.03 to 1.04 Å, facing 1 O at 1.88 to 1.99 Å (N–H···O 153 to 155°)", "H7 and H11": "1 O at 0.98 to 0.99 Å, facing 1 O at 1.75 to 1.76 Å (O–H···O 166 to 168°)", "H14": "1 O at 0.99 Å, facing 1 O at 1.67 Å (O–H···O 173°)", "Co1": "6 O (2 at 2.01, 2 at 2.08 and 2 at 2.27 Å) [CoO₆ octahedron, uneven bonds, angles 81 to 99°]", "Co2": "6 O at 2.00 to 2.14 Å [CoO₆ octahedron, angles 80 to 102°]", "C1 and C3": "2 H at 1.09 Å (108° apart), 1 N at 1.45 to 1.48 Å and 1 C at 1.52 to 1.54 Å (N–C–C 110 to 114°)", "C2": "1 O at 1.45 Å, 1 C at 1.54 Å (O–C–C 114°) and 2 P at 1.84 and 1.87 Å", "C4": "1 H at 1.07 Å and 2 N at 1.33 Å (N–C–N 108°)", "C5 and C6": "1 H at 1.08 Å, 1 C at 1.36 Å and 1 N at 1.37 to 1.38 Å (C–C–N 107°)", "C7": "2 O at 1.26 Å (125° apart) and 1 C at 1.55 Å", "P1 and P2": "3 O at 1.50 to 1.54 Å and 1 C at 1.84 to 1.87 Å", "O1, O3, O4, O5 and O9": "1 P at 1.50 to 1.54 Å and 1 Co at 2.00 to 2.11 Å (P–O–Co 108 to 156°)", "O2": "1 H at 0.99 Å, 1 C at 1.45 Å and 1 Co at 2.27 Å (C–O–Co 97°)", "O6": "1 P at 1.52 Å", "O7": "2 H at 0.98 and 0.99 Å (104° apart) and 1 Co at 2.14 Å", "O8 and O10": "1 C at 1.26 Å and 1 Co at 2.07 to 2.11 Å (C–O–Co 110 to 111°)"}, "lowest_mixture_of_other_formulas": [{"formula": "(NH4)2HPO4", "space_group": "P2_1/c", "share_of_atoms": 0.427, "formation_energy_eV_per_atom": -1.097, "structure_is_from": "the Materials Project"}, {"formula": "NH4CoPO4·H2O", "space_group": "Pmn2_1", "share_of_atoms": 0.187, "formation_energy_eV_per_atom": -1.301, "structure_is_from": "the Materials Project"}, {"formula": "C", "share_of_atoms": 0.173}, {"formula": "NH4CoPO4", "space_group": "P6_3", "share_of_atoms": 0.147, "formation_energy_eV_per_atom": -1.349}, {"formula": "CoCO3", "space_group": "R-3c", "share_of_atoms": 0.067, "formation_energy_eV_per_atom": -1.426, "structure_is_from": "the Materials Project"}], "energy_above_that_mixture_meV_per_atom": 176}, "structure": {"cell": {"a": 6.417, "b": 8.969, "c": 12.426, "alpha": 75.86, "beta": 80.57, "gamma": 79.67}, "sites": [["N", "2i", -0.0218, 0.33, 0.3566], ["N", "2i", 0.0443, 0.4249, 0.6531], ["N", "2i", 0.2549, 0.5853, 0.9447], ["H", "2i", 0.0303, 0.5075, 0.8738], ["H", "2i", 0.1218, 0.214, 0.6109], ["H", "2i", 0.0425, 0.2147, 0.354], ["H", "2i", 0.1659, 0.3638, 0.9727], ["H", "2i", 0.1543, 0.7144, 0.3804], ["H", "2i", 0.1946, 0.6994, 0.9114], ["H", "2i", 0.2478, 0.1745, 0.8246], ["H", "2i", 0.2614, 0.4292, 0.3478], ["H", "2i", 0.2984, 0.5851, 0.023], ["H", "2i", 0.3539, 0.6819, 0.6404], ["H", "2i", 0.274, 0.1797, 0.1153], ["H", "2i", 0.383, 0.3624, 0.6518], ["H", "2i", 0.3896, 0.5473, 0.8951], ["H", "2i", 0.4808, 0.8441, 0.9233], ["Co", "1a", 0, 0, 0], ["Co", "2i", 0.4368, 0.0233, 0.2883], ["C", "2i", 0.0107, 0.7276, 0.3403], ["C", "2i", 0.0462, 0.8259, 0.2202], ["C", "2i", 0.0899, 0.4842, 0.9546], ["C", "2i", 0.091, 0.4428, 0.3503], ["C", "2i", 0.2341, 0.6095, 0.6447], ["C", "2i", 0.2493, 0.4545, 0.6501], ["C", "2i", 0.476, 0.0893, 0.4923], ["P", "2i", 0.0244, 0.9708, 0.767], ["P", "2i", 0.3198, 0.7848, 0.145], ["O", "2i", 0.0226, 0.1294, 0.114], ["O", "2i", 0.0941, 0.193, 0.854], ["O", "2i", 0.1132, 0.0513, 0.3151], ["O", "2i", 0.258, 0.9482, 0.7243], ["O", "2i", 0.2924, 0.8849, 0.0265], ["O", "2i", 0.3719, 0.6129, 0.1442], ["O", "2i", 0.4108, 0.1935, 0.1344], ["O", "2i", 0.3981, 0.1654, 0.4053], ["O", "2i", 0.4717, 0.8409, 0.2041], ["O", "2i", 0.5175, 0.1461, 0.5678]], "relaxed_in": "r²SCAN+rVV10", "before_relaxation": {"source": "a measured one from the Crystallography Open Database", "space_group": "P-1", "cell": {"a": 6.442, "b": 9.038, "c": 12.725, "alpha": 76.5, "beta": 83.71, "gamma": 79.75}, "sites": [["N", "2i", 0.0084, 0.3311, 0.349], ["N", "2i", 0.0102, 0.4266, 0.6611], ["N", "2i", 0.2492, 0.5853, 0.9455], ["H", "2i", 0.0264, 0.4964, 0.8889], ["H", "2i", 0.0591, 0.2187, 0.6252], ["H", "2i", 0.0591, 0.236, 0.3504], ["H", "2i", 0.1531, 0.3758, 0.9786], ["H", "2i", 0.1806, 0.7108, 0.3654], ["H", "2i", 0.186, 0.677, 0.922], ["H", "2i", 0.192, 0.189, 0.833], ["H", "2i", 0.2679, 0.4331, 0.3261], ["H", "2i", 0.291, 0.585, 0.012], ["H", "2i", 0.313, 0.6653, 0.6305], ["H", "2i", 0.318, 0.186, 0.12], ["H", "2i", 0.3362, 0.3882, 0.6412], ["H", "2i", 0.366, 0.545, 0.901], ["H", "2i", 0.487, 0.841, 0.916], ["Co", "1a", 0, 0, 0], ["Co", "2i", 0.4656, 0.0188, 0.2856], ["C", "2i", 0.0475, 0.725, 0.3326], ["C", "2i", 0.0694, 0.8234, 0.2161], ["C", "2i", 0.0867, 0.4825, 0.9578], ["C", "2i", 0.1212, 0.4434, 0.3359], ["C", "2i", 0.2004, 0.6107, 0.6402], ["C", "2i", 0.2131, 0.4584, 0.6462], ["C", "2i", 0.4793, 0.0887, 0.4906], ["P", "2i", 0.0038, 0.9754, 0.7707], ["P", "2i", 0.3327, 0.7846, 0.1434], ["O", "2i", 0.0251, 0.1244, 0.1145], ["O", "2i", 0.0789, 0.1952, 0.857], ["O", "2i", 0.1421, 0.0514, 0.3066], ["O", "2i", 0.2305, 0.9571, 0.727], ["O", "2i", 0.2954, 0.8851, 0.0299], ["O", "2i", 0.3829, 0.6156, 0.141], ["O", "2i", 0.4283, 0.1877, 0.1333], ["O", "2i", 0.4374, 0.1639, 0.3972], ["O", "2i", 0.49, 0.8379, 0.202], ["O", "2i", 0.4937, 0.1471, 0.5696]]}}, "measured": ["The calculation began from the structure of COD 1561921 (Niu et al., Journal of Solid State Chemistry, 2015, doi:10.1016/j.jssc.2015.03.036)."], "notes_on_the_results": {"notes": ["DFT reaches this structure both by itself and after a learned potential has taken the relaxation's first steps. No distortion of lower symmetry was looked for, except any that an order of spins or orbitals brings, so the crystal may be unstable against one.", "Through its 6 O, Co1 shares corners with 4 P. Through its 6 O, Co2 shares corners with 3 P. Through its 3 O, P1 shares corners with 3 Co. Through its 3 O, P2 shares corners with 2 Co. That count leaves out N and C.", "The strongest bonds, judged by their lengths, form layers and separate C₂H₁₀N₂ groups, and the shortest contact between those is H–O at 1.62 Å. That joins two of one kind of part, and not parts of different kinds. Between atoms other than H it is N–O at 2.64 Å.", "The formation energy is relative to N₂ molecules, H₂ molecules, ferromagnetic fcc Co (lower in r²SCAN+rVV10 than its usual form), graphite, black P (measured enthalpies usually start from red P or else from white P, which lies higher) and O₂ molecules."]}, "run_times": {"relaxation_and_ground_state": ["The learned potential PET-OMat, first guess at the structure, which DFT may not use (75 atoms): 65 s on 4 vCPUs (AMD EPYC).", "r²SCAN+rVV10 single point, 24 runs: from 11 s (75 atoms, 12 k-points, light settings) to 45 s (75 atoms, 18 k-points, spin-polarised) on 16 vCPUs (AMD EPYC), summing to 8.4 min.", "r²SCAN+rVV10 relaxation, 7 runs (spin-polarised): from 39 s (75 atoms, 18 k-points, 2 steps) to 3.0 min (150 atoms, 36 k-points, 3 steps) on 16 vCPUs (AMD EPYC), summing to 12 min.", "r²SCAN+rVV10 single point with band energies, 2 runs (150 atoms, 36 k-points, spin-polarised): 2.8 min (bands at 14 k-points) and 4.0 min (bands at 52 k-points) on 16 vCPUs (AMD EPYC).", "Together these used 7.2 vCPU-hours."]}}